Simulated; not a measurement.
{"formula": "AgPSe4", "space_group": "P-1", "property": "refractive index and optical absorption", "method": {"name": "r²SCAN+rVV10 by independent particles, moved to HSE06's gap, without excitons, local fields, phonons or spin–orbit coupling", "program": "dft", "known_error": "In our tests on 54 crystals with direct gaps over 1.2 eV, it missed the refractive index measured below the gap by 3% on average, while Abbe numbers were about a quarter too high, and absorption near the edge was often only half the measured."}, "notes": ["Local fields would lower the index and the absorption most for light polarised perpendicular to its chains.", "The onsets share the error of HSE06's gap. In our tests on 80 compounds of Cu or Ag, HSE06 missed the measured gap by 0.35 eV on average, and was usually too narrow.", "Coordinates of k are in the reciprocal axes of the conventional cell.", "The remaining notes are on the crystal's structure and ground state.", "r²SCAN+rVV10 puts Cu's and Ag's filled d levels too high, so such a compound's gap is typically 0.6 to 1.1 eV too narrow, and can close."], "caution": "The crystal's structure or ground state is in some doubt; see the notes after the results.", "structure": {"cell": {"a": 6.022, "b": 7.312, "c": 7.989, "alpha": 83.17, "beta": 97.42, "gamma": 80.21}, "sites": [["Ag", "1a", 0, 0, 0], ["Ag", "1h", 0.5, 0.5, 0.5], ["P", "2i", 0.1923, 0.7221, 0.7357], ["Se", "2i", 0.1236, 0.258, 0.1513], ["Se", "2i", 0.1448, 0.7465, 0.4561], ["Se", "2i", 0.3304, 0.9557, 0.8384], ["Se", "2i", 0.4305, 0.4494, 0.8032]], "relaxed_in": "r²SCAN+rVV10", "starting_structure": "a calculated one from the Alexandria database"}, "values": {"refractive_index_at_long_wavelengths": 3.27, "electronic_permittivity": 10.7, "refractive_index_at_589_nm": 2.98, "refractive_index_at_589_nm_by_polarisation": {"at 34° from c": 2.87, "at 22° from b": 2.73, "at 54° from a": 3.42}, "birefringence_at_long_wavelengths": 1.097, "birefringence_at_589_nm": 0.69, "abbe_number": null, "onset_of_direct_absorption_at_1_per_μm_eV": 1.13, "onset_above_band_gap_eV": 0.11, "onset_of_direct_absorption_at_10_per_μm_eV": 1.27, "direct_absorption_at_589_nm_per_μm": 35, "efficiency_of_an_ideal_solar_cell_0.5_μm_thick_by_direct_absorption_percent": 29.0}, "ground_state": {"method": "r²SCAN+rVV10", "program": "dft", "energy_above_hull_meV_per_atom": 83, "magnetic_order": "none"}, "notes_on_the_results": {"notes": ["Every transition is moved up by 0.39 eV, which makes the least direct gap 1.13 eV, as in HSE06. The band gap in HSE06 is 1.02 eV, and without phonons nothing is absorbed between the two.", "The transition across r²SCAN+rVV10's least direct gap, at a point near k = (0.34, −0.04, 0.07), is weak: its Kane energy 2|p|²/m is 0.29 eV, as a mean over polarisations. The first transition at that point whose mean Kane energy is 1 eV or more lies 0.55 eV higher.", "The polarisations' onsets lie close together: their spread, from where one reaches 1 per μm to where all do, is 0.08 eV.", "Up to 8 eV, the mean ε₂, smoothed by 0.1 eV, has peaks of 13 at 1.7 eV and 6.2 at 7.1 eV.", "Light of 589 nm lies above the direct gap, so the index there is the real part of a complex one, which we haven't tested and which can change fast with the wavelength. The mean index doesn't rise from 656 nm to 486, where it is 3.02 and 2.27, so it has no Abbe number.", "Sunlight (AM1.5G) offers 47.0 mA/cm² above the band gap of 1.02 eV, of which a film 500 nm thick on a mirror, with no reflection at its front, absorbs 43.2 by direct transitions. With only the radiative loss of a perfect absorber with that gap, a film's efficiency would be 29.0%.", "The remaining notes are on the crystal's structure and ground state.", "The crystal's relaxation moved far from the starting structure."]}, "run_times": {"this_property": ["HSE06 single point with band energies (12 atoms, 60 k-points, bands at 13 k-points): 46 s on 32 vCPUs (AMD EPYC).", "HSE06 single point (12 atoms, 60 k-points): 3.3 min on 32 vCPUs (AMD EPYC).", "r²SCAN+rVV10 single point with independent-particle optics, 2 runs (12 atoms, 112 k-points): 26 s (1 k-point for the optics, 19 empty bands) and 8.1 min (61 empty bands, k·p interpolation between the k-points) on 16 vCPUs (AMD EPYC).", "Together these used 4.4 vCPU-hours."]}}